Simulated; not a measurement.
{"material": "amorphous SiO₂/largely crystalline HfO₂ with an oxide layer of 75% V and 25% Dy", "family": "dipole layers between amorphous silica and largely crystalline hafnia", "design": {"dopant": "V", "codopant": "Dy", "share": 25}, "added_cations_1e14_per_cm2": {"Dy": 1.81, "V": 5.44}, "method": "Learned potentials made this structure. NEP89 quenched the two films, and PET-MAD relaxed them, and then, with every mass set to 25 u, melted the middle of the stack at 5000 K, held it at 3200 K for 4.5 ps, cooled it to 1400 K in 9 ps and then to 100 K, and relaxed it. r²SCAN in our DFT code at 500 eV (PAW, Γ point, dipole correction) then relaxed it for up to 12 steps, towards 0.12 eV/Å. Atoms tagged 0 stayed where the potentials put them, and those tagged 2 moved as one body. The undoped stacks' and crystalline oxides' values were calculated beforehand in our DFT code, with the same PAW files. A threshold shift is the vacuum step of a blank, which is the same stack with a layer of HfO₂, less this stack's. The learned potential is poor for open 4f shells, so it melted Y in place of Dy, and only the DFT relaxation tells the two apart. There Dy is trivalent, with its 4f electrons held in the core, so their levels are left out of the gap.", "check_against_measurements": "This method missed its check: for six elements, differences between mean shifts were 0.32 V off, where 0.25 was allowed and predicting no change gives 0.44. That supports a large change's direction, and not its size. The other quantities are unchecked. Measured with Dy alone, in other stacks: about −0.25 V from a 1 nm cap, of which an unknown share reached the interface (Van Elshocht et al., Journal of Vacuum Science and Technology B 27, 209, 2009). No measured shift was compared for V.", "limits": "There is no silicon channel, gate metal or fixed charge, and the layer was put at the interface by hand. The potentials have no explicit long-range electrostatics. PET-MAD's energies favour large dipoles more than r²SCAN's do, so it probably exaggerates differences between layers. The slab's free faces can set its gap. The melt's height is fixed by an assumed volume for each oxide, which the added thickness mostly repeats.", "note": "This is one small glass. Its step scatters from glass to glass by 0.6 to 1.2 V, depending on the layer, so only the mean of many is a prediction. A state's shares are as our DFT code divides it among the atoms, and another division would give other shares.", "caution": "Some of these results are doubtful; see the notes after them.", "zero_of_the_shifts": "The blank only adds HfO₂ to HfO₂, which should shift nothing, yet its vacuum step lies 0.26 ± 0.05 V from that of the stack with no layer, for an unknown cause. So the zero of these shifts is unsure by about that much, and those from the blank were mostly more negative than the measured ones. This layer's mean shift is negative from the blank and positive from the stack with no layer, so the calculation doesn't show which way it moves a threshold.", "threshold_shift_of_all_cells_V": {"mean": -0.246, "standard_error": 0.07, "cells": 124, "mean_from_the_stack_with_no_layer": 0.017}, "r2SCAN": {"vacuum_step_hafnia_less_silica_eV": -0.021, "slab_gap_eV": 0.867, "highest_filled_state_shares": {"O": 0.95, "Si": 0.0, "Hf": 0.05, "Dy": 0.0, "V": 0.0}, "lowest_empty_state_shares": {"O": 0.21, "Si": 0.03, "Hf": 0.0, "Dy": 0.0, "V": 0.76}, "threshold_shift_V": -0.776, "largest_force_left_eV_per_angstrom": 0.343, "dopants": {"Dy": {"effective_coordination_number": 4.7, "oxygen_bond_angstrom": 2.232, "share_of_its_oxygens_on_Si": 0.27, "share_of_its_oxygens_on_Hf": 0.55}, "V": {"effective_coordination_number": 4.14, "oxygen_bond_angstrom": 1.741, "share_of_its_oxygens_on_Si": 0.23, "share_of_its_oxygens_on_Hf": 0.62}}, "Si_O_Si_bridges": 43, "oxygens_on_one_Si": 10, "O_O_bonds": 0}, "structure_from_the_learned_potentials": {"cell_angstrom": [10.5, 10.5, 30.0], "elements": "O Si O O Si O O O Si O O O Si Si O O Si O O Si Si Si O O O O O O O Si Si O O Si O Si Si O Si O O O O O O O Si O O Si O Si O Si O Si O O O Si O O O Si O O Si Si O O O O O O Hf O O Hf O Hf O Hf O O Hf O O O O O O Hf O O Hf Hf O O Hf O Hf O O O O O O Hf Hf Hf O Hf O Hf Hf O Hf O O O O Hf O O O Hf Hf O O Hf O O O Hf O O Hf O O O Hf O O O O Dy O O V O O O O O V Dy O O V O O O O V V O O O V O", "tags": "11101001111001111000000001101101110011010000100011111010011010010000101122212222121121212211212111112211211111222112112211221221122212111222122111111111111111111111111111", "positions_angstrom": [[1.408, 5.517, 12.545], [10.469, 7.807, 15.519], [5.98, 6.18, 9.308], [5.727, 4.44, 7.488], [2.629, 8.144, 10.975], [9.86, 3.636, 6.088], [4.069, 10.345, 7.827], [9.13, 9.323, 10.826], [1.245, 0.295, 11.592], [6.818, 3.747, 9.754], [7.252, 7.925, 10.543], [3.89, 1.062, 5.484], [5.192, 7.603, 6.272], [6.561, 1.26, 12.483], [2.862, 3.455, 11.733], [3.299, 5.64, 9.182], [1.692, 5.883, 9.367], [2.062, 2.992, 5.837], [9.553, 6.292, 6.246], [6.739, 4.906, 8.645], [4.602, 10.347, 6.281], [10.162, 10.208, 6.714], [0.714, 2.523, 8.024], [4.682, 3.587, 5.4], [3.867, 2.398, 7.743], [2.01, 7.565, 19.634], [2.398, 1.082, 12.476], [0.279, 1.008, 5.917], [8.754, 2.1, 9.087], [8.416, 8.589, 9.522], [3.622, 2.554, 6.123], [1.515, 7.186, 10.312], [5.006, 1.748, 12.276], [0.163, 10.414, 14.372], [6.201, 0.14, 6.449], [4.479, 6.776, 9.116], [2.101, 6.624, 13.448], [0.53, 1.27, 10.476], [4.22, 1.172, 8.769], [3.464, 1.363, 10.155], [7.399, 4.626, 5.512], [4.439, 8.884, 5.574], [8.222, 4.952, 7.959], [5.248, 6.187, 5.478], [5.879, 1.391, 9.09], [1.017, 6.368, 7.954], [5.783, 4.693, 5.895], [9.318, 7.638, 8.582], [0.986, 5.644, 18.239], [1.331, 4.127, 11.724], [2.985, 9.627, 17.679], [3.516, 1.972, 11.678], [0.295, 10.184, 12.758], [8.778, 4.847, 6.412], [6.683, 10.091, 12.491], [7.301, 9.563, 6.952], [8.658, 9.953, 6.173], [0.218, 3.24, 12.465], [2.799, 7.775, 12.54], [10.303, 7.266, 7.338], [7.438, 1.648, 11.187], [10.142, 0.188, 8.268], [4.367, 7.405, 7.642], [7.211, 2.174, 9.687], [7.586, 9.566, 8.554], [0.325, 8.695, 6.684], [10.347, 1.604, 9.035], [0.586, 2.57, 6.409], [1.059, 4.595, 10.15], [6.732, 8.081, 6.549], [2.03, 9.626, 10.797], [4.068, 7.911, 10.221], [8.777, 9.503, 22.586], [5.278, 6.78, 22.785], [1.779, 8.254, 24.171], [2.617, 3.751, 18.983], [3.52, 1.858, 24.594], [0.025, 0.418, 23.064], [5.271, 4.25, 22.588], [0.025, 5.666, 23.071], [6.497, 7.738, 17.446], [5.28, 8.253, 24.175], [1.011, 7.321, 14.391], [6.897, 0.236, 20.925], [7.026, 0.416, 23.072], [10.45, 8.294, 20.905], [7.024, 1.856, 24.6], [4.759, 2.4, 19.866], [0.028, 9.549, 24.538], [1.776, 6.779, 22.783], [0.776, 8.264, 16.848], [9.003, 4.143, 20.361], [1.774, 1.53, 22.779], [4.354, 2.39, 15.022], [8.772, 3.002, 24.176], [1.636, 9.413, 20.494], [1.013, 1.204, 17.283], [0.57, 9.845, 18.745], [0.003, 1.516, 19.199], [8.767, 8.089, 19.016], [1.772, 3.002, 24.172], [7.031, 9.549, 24.548], [5.368, 0.008, 16.084], [8.204, 4.646, 12.969], [3.527, 7.11, 24.594], [7.195, 3.089, 20.196], [3.682, 5.387, 20.86], [5.458, 4.344, 20.501], [10.408, 6.918, 19.408], [5.001, 8.945, 17.349], [0.024, 1.855, 24.596], [3.526, 5.666, 23.07], [8.777, 6.78, 22.784], [9.03, 3.072, 13.698], [2.951, 5.876, 19.02], [8.775, 1.533, 22.782], [10.069, 4.605, 16.988], [4.685, 8.128, 19.402], [3.53, 9.552, 24.546], [0.029, 7.107, 24.599], [1.556, 10.279, 15.278], [8.744, 9.471, 20.479], [5.283, 9.5, 22.59], [5.276, 1.529, 22.786], [8.728, 5.589, 18.732], [8.779, 8.253, 24.172], [7.025, 5.665, 23.073], [10.308, 5.62, 20.892], [3.575, 5.933, 17.103], [3.525, 0.416, 23.069], [7.015, 4.298, 24.549], [1.782, 9.501, 22.585], [10.472, 0.219, 20.95], [5.272, 3.004, 24.174], [6.849, 8.293, 20.607], [7.088, 5.526, 20.927], [6.851, 1.44, 19.194], [8.766, 4.252, 22.591], [7.03, 7.106, 24.6], [1.772, 4.251, 22.589], [7.053, 6.804, 19.123], [0.018, 4.298, 24.545], [3.521, 4.301, 24.546], [3.579, 1.789, 17.341], [1.065, 3.915, 16.001], [1.923, 2.144, 15.45], [8.644, 0.574, 19.04], [5.796, 5.655, 15.356], [5.301, 9.352, 20.44], [10.299, 2.758, 20.702], [7.372, 1.871, 13.713], [6.326, 2.261, 17.335], [5.544, 10.348, 18.873], [2.124, 1.21, 19.772], [4.29, 6.326, 15.613], [7.823, 5.892, 14.558], [5.407, 5.497, 18.914], [8.068, 7.766, 13.15], [1.431, 9.917, 17.189], [3.683, 9.988, 20.895], [10.287, 1.465, 14.598], [4.364, 8.015, 15.633], [9.744, 9.18, 14.946], [3.254, 2.239, 19.04], [5.061, 1.66, 16.331], [8.813, 4.047, 15.457], [9.607, 3.175, 18.331], [9.504, 6.581, 15.926], [7.779, 8.828, 11.945], [3.25, 5.848, 14.291]]}, "structure_after_r2SCAN": {"cell_angstrom": [10.5, 10.5, 30.0], "elements": "O Si O O Si O O O Si O O O Si Si O O Si O O Si Si Si O O O O O O O Si Si O O Si O Si Si O Si O O O O O O O Si O O Si O Si O Si O Si O O O Si O O O Si O O Si Si O O O O O O Hf O O Hf O Hf O Hf O O Hf O O O O O O Hf O O Hf Hf O O Hf O Hf O O O O O O Hf Hf Hf O Hf O Hf Hf O Hf O O O O Hf O O O Hf Hf O O Hf O O O Hf O O Hf O O O Hf O O O O Dy O O V O O O O O V Dy O O V O O O O V V O O O V O", "tags": "11101001111001111000000001101101110011010000100011111010011010010000101122212222121121212211212111112211211111222112112211221221122212111222122111111111111111111111111111", "positions_angstrom": [[1.609, 5.599, 12.573], [10.545, 8.006, 15.473], [5.986, 6.187, 9.302], [5.727, 4.44, 7.488], [2.666, 8.223, 10.931], [9.86, 3.636, 6.088], [4.069, 10.345, 7.827], [9.157, 9.384, 10.775], [1.277, 0.352, 11.559], [6.81, 3.743, 9.749], [7.308, 7.94, 10.576], [3.89, 1.062, 5.484], [5.192, 7.603, 6.272], [6.604, 1.296, 12.489], [2.93, 3.505, 11.727], [3.3, 5.652, 9.194], [1.699, 5.931, 9.378], [2.062, 2.992, 5.837], [9.553, 6.292, 6.246], [6.739, 4.906, 8.645], [4.602, 10.347, 6.281], [10.162, 10.208, 6.714], [0.714, 2.523, 8.024], [4.682, 3.587, 5.4], [3.867, 2.398, 7.743], [2.287, 7.855, 19.5], [2.422, 1.141, 12.456], [0.279, 1.008, 5.917], [8.754, 2.099, 9.067], [8.428, 8.599, 9.517], [3.622, 2.554, 6.123], [1.544, 7.258, 10.29], [5.048, 1.746, 12.226], [0.199, 10.544, 14.304], [6.201, 0.14, 6.449], [4.479, 6.776, 9.116], [2.178, 6.797, 13.451], [0.543, 1.328, 10.468], [4.22, 1.172, 8.769], [3.465, 1.403, 10.145], [7.399, 4.626, 5.512], [4.439, 8.884, 5.574], [8.222, 4.952, 7.959], [5.248, 6.187, 5.478], [5.88, 1.386, 9.094], [1.017, 6.368, 7.954], [5.783, 4.693, 5.895], [9.318, 7.638, 8.582], [1.334, 5.936, 18.008], [1.42, 4.223, 11.755], [3.202, 9.866, 17.395], [3.559, 2.013, 11.662], [0.296, 10.258, 12.695], [8.778, 4.847, 6.412], [6.74, 10.123, 12.514], [7.301, 9.563, 6.952], [8.658, 9.953, 6.173], [0.296, 3.366, 12.498], [2.871, 7.908, 12.496], [10.303, 7.266, 7.338], [7.477, 1.663, 11.181], [10.142, 0.188, 8.268], [4.367, 7.405, 7.642], [7.216, 2.173, 9.682], [7.586, 9.566, 8.554], [0.325, 8.695, 6.684], [10.347, 1.604, 9.035], [0.586, 2.57, 6.409], [1.077, 4.667, 10.192], [6.732, 8.081, 6.549], [2.064, 9.702, 10.742], [4.096, 7.95, 10.184], [9.037, 9.812, 22.39], [5.537, 7.089, 22.589], [2.038, 8.563, 23.975], [3.106, 4.159, 18.622], [3.779, 2.168, 24.399], [0.284, 0.727, 22.869], [5.53, 4.56, 22.392], [0.284, 5.976, 22.876], [6.806, 7.995, 17.273], [5.539, 8.563, 23.979], [1.012, 7.519, 14.27], [7.097, 0.528, 20.71], [7.285, 0.725, 22.876], [10.711, 8.564, 20.714], [7.283, 2.165, 24.404], [5.048, 2.646, 19.661], [0.287, 9.858, 24.342], [2.035, 7.089, 22.587], [0.884, 8.471, 16.775], [9.262, 4.422, 20.192], [2.034, 1.839, 22.583], [4.439, 2.553, 14.804], [9.031, 3.312, 23.98], [1.901, 9.673, 20.348], [1.221, 1.419, 17.06], [0.845, 10.117, 18.604], [0.261, 1.793, 19.037], [9.049, 8.346, 18.838], [2.032, 3.311, 23.976], [7.29, 9.859, 24.352], [5.443, 0.183, 15.894], [8.214, 4.724, 12.941], [3.787, 7.419, 24.399], [7.454, 3.374, 19.91], [3.967, 5.72, 20.679], [5.718, 4.605, 20.302], [10.715, 7.188, 19.198], [5.203, 9.051, 17.185], [0.284, 2.164, 24.4], [3.785, 5.976, 22.874], [9.036, 7.09, 22.588], [9.072, 3.173, 13.688], [3.355, 6.273, 18.856], [9.034, 1.842, 22.587], [10.396, 4.854, 16.835], [4.952, 8.348, 19.303], [3.789, 9.861, 24.35], [0.288, 7.417, 24.403], [1.638, 10.396, 15.104], [9.016, 9.736, 20.288], [5.542, 9.81, 22.394], [5.535, 1.838, 22.59], [9.015, 5.849, 18.555], [9.038, 8.563, 23.977], [7.284, 5.974, 22.877], [10.582, 5.894, 20.686], [4.025, 7.12, 17.077], [3.784, 0.725, 22.873], [7.275, 4.607, 24.353], [2.041, 9.81, 22.389], [10.75, 0.498, 20.761], [5.531, 3.313, 23.978], [7.147, 8.587, 20.423], [7.33, 5.798, 20.72], [7.094, 1.685, 18.959], [9.026, 4.562, 22.395], [7.289, 7.415, 24.404], [2.032, 4.56, 22.393], [7.348, 7.084, 18.965], [0.277, 4.607, 24.35], [3.78, 4.61, 24.35], [3.819, 1.981, 17.158], [1.314, 4.104, 15.769], [2.094, 2.291, 15.214], [8.899, 0.842, 18.859], [5.912, 5.712, 15.319], [5.57, 9.641, 20.274], [10.527, 3.017, 20.543], [7.385, 1.952, 13.716], [6.549, 2.422, 17.072], [5.828, 10.514, 18.637], [2.366, 1.653, 19.543], [4.611, 6.736, 15.457], [7.94, 5.995, 14.551], [5.629, 5.76, 18.707], [8.229, 7.848, 13.134], [1.62, 10.148, 17.027], [3.948, 10.323, 20.668], [10.33, 1.587, 14.52], [5.089, 8.269, 15.092], [9.767, 9.352, 14.921], [3.559, 2.58, 18.792], [5.256, 1.838, 16.082], [9.006, 4.213, 15.386], [9.932, 3.45, 18.157], [9.632, 6.744, 15.867], [7.86, 8.894, 11.947], [3.315, 6.187, 14.427]]}, "notes_on_the_results": {"known_limit": "Where our DFT code holds a lanthanide's 4f shell in the core, it uses pslibrary's PAW files with an added f projector. That projector was set by agreement with VASP, so a repeat in VASP isn't wholly independent. "}, "run_times": ["melt and quench of 2 cells with the learned potential PET-MAD, 64 runs (170 atoms): 2,067 to 5,485 s each on 4 vCPUs (AMD EPYC, Intel Xeon).", "r²SCAN relaxation in our DFT code, 127 runs (170 atoms): 118 to 1,572 s each on 16 vCPUs (AMD EPYC, Intel Xeon).", "HSE06 single point in our DFT code, 4 runs (170 atoms): 917 to 1,765 s each on 16 vCPUs (AMD EPYC, Intel Xeon)."]}